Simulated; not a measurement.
{"formula": "CuClF", "space_group": "Pmmn", "property": "relaxed structure and formation energy", "method": {"name": "r²SCAN+U+rVV10 (U = 3 eV on Cu)", "program": "dft", "known_error": "On oxides, oxysalts and halides of mono- and divalent Cu in our tests, each left out of the fit of its elements' energies, it missed measured formation enthalpies by 0.02 eV per atom on average. Its competing phases and elements may have used any of our builds. Put on one zero, their energies agreed within 0.13 meV per atom in nine of ten, but about one magnetic run in fifty ended in another state."}, "notes": ["A learned potential took the relaxation's first steps, and DFT finished it. No distortion of lower symmetry was looked for, except any that an order of spins or orbitals brings, so the crystal may be unstable against one.", "The hull is built from a list of measured and predicted phases of these elements, in the same method. Most of those were relaxed by a learned potential and then loosely by DFT, which in a few left the potential's cell as it was.", "The energies of the metals with a U, and of O₂, F₂ and Cl₂, each have a shift that is fitted to measured formation enthalpies.", "The formation energy is relative to Cu's fitted energy, Cl₂'s fitted energy and F₂'s fitted energy.", "Our list of phases has no other structure of this formula, so none was compared.", "Its gap is called direct or indirect in the zone of the magnetic cell, which is 4 times as large as the crystal's primitive cell and folds its bands.", "In our tests on five chlorides and bromides, the gap in r²SCAN with a U was up to 1.5 eV too narrow. We have tested no fluoride, whose gap may be several eV too narrow.", "r²SCAN+U+rVV10 can choose the wrong magnetic order, or give one to a crystal that really has none."], "caution": "Some of these results are doubtful; see the notes after them.", "values": {"formation_energy_eV_per_atom": -1.258, "energy_above_hull_meV_per_atom": 59, "band_gap_eV": 1.86, "gap_is_direct": true, "least_direct_gap_eV": 1.86, "density_g_per_cm3": 3.77, "volume_Å3_per_atom": 17.34, "magnetic_order": "antiferromagnetic", "kind_of_order_is_decided_in_this_method": true, "net_moment_μB_per_formula_unit": 0.0, "dimensions_of_bonding": 2, "is_polar": false, "nearest_neighbours_Å": {"Cu–F": 2.04, "Cu–Cl": 2.22}, "neighbours": {"Cu": "4 F (2 at 2.04 and 2 at 2.28 Å) and 2 Cl at 2.22 Å", "Cl": "2 Cu at 2.22 Å (90° apart)", "F": "4 Cu (2 at 2.04 and 2 at 2.28 Å)"}, "shortest_distances_of_other_pairs_Å": {"Cu–Cu": 3.15}, "lowest_mixture_of_other_formulas": [{"formula": "CuCl2", "space_group": "C2/m", "share_of_atoms": 0.5, "formation_energy_eV_per_atom": -0.754, "structure_is_from": "the Materials Project"}, {"formula": "CuF2", "space_group": "P2_1/c", "share_of_atoms": 0.5, "formation_energy_eV_per_atom": -1.88, "structure_is_from": "the Materials Project"}], "energy_above_that_mixture_meV_per_atom": 59}, "structure": {"origin_choice": 2, "cell": {"a": 3.153, "b": 4.251, "c": 7.765}, "sites": [["Cu", "2a", 0.25, 0.25, 0.1363], ["Cl", "2b", 0.25, 0.75, 0.6624], ["F", "2b", 0.25, 0.75, 0.0301]], "relaxed_in": "r²SCAN+U+rVV10 (U = 3 eV on Cu)", "before_relaxation": {"source": "a calculated one from the Alexandria database", "space_group": "Pmmn", "origin_choice": 2, "cell": {"a": 3.168, "b": 4.526, "c": 7.926}, "sites": [["Cu", "2a", 0.25, 0.25, 0.1356], ["Cl", "2b", 0.25, 0.75, 0.6662], ["F", "2b", 0.25, 0.75, 0.028]]}}, "notes_on_the_results": {"notes": ["Through its 2 Cl and 4 F, Cu shares edges with 6 Cu, and corners with 2 Cu (Cu–F–Cu 138°).", "The strongest bonds, judged by their lengths, form layers, and the shortest contact between those is Cl–Cl at 3.66 Å.", "The relaxed crystal is itself among the listed phases, one from Alexandria.", "In its magnetic order, a distortion shifts atoms by up to 0.01 Å, which is averaged out in the structure that is given.", "Occupations of the d shells' natural orbitals, out of 1 for each spin, with U = 3 eV on Cu: Cu, majority 1.00 × 3, 0.99 × 2 and minority 1.00 × 3, 0.99, 0.36.", "The electrons with a U may settle in several states, and this is the lowest that a search found in this cell."]}, "run_times": {"relaxation_and_ground_state": ["The learned potential PET-MAD, first guess at the structure, which DFT may not use (6 atoms): 11 s on 4 vCPUs (Intel Xeon).", "r²SCAN+U+rVV10 single point, 11 runs: from 6 s (6 atoms, 60 k-points, light settings) to 15 s (12 atoms, 32 k-points, spin-polarised, light settings) on 4 vCPUs (Intel Xeon), summing to 1.9 min.", "r²SCAN+U+rVV10 single point, 3 runs (24 atoms, 16 k-points, spin-polarised, light settings): 7 to 13 s each on 16 vCPUs, summing to 30 s.", "r²SCAN+U+rVV10 search for the lowest filling of the orbitals, 2 runs (spin-polarised, light settings): 30 s (24 atoms, 6 k-points) and 58 s (6 atoms, 30 k-points) on 4 vCPUs (Intel Xeon).", "r²SCAN+U+rVV10 relaxation (6 atoms, 80 k-points, spin-polarised, 8 steps): 23 s on 4 vCPUs (Intel Xeon).", "r²SCAN+U+rVV10 relaxation, 4 runs (spin-polarised): from 9 s (6 atoms, 378 k-points, 2 steps) to 49 s (24 atoms, 128 k-points, 5 steps) on 16 vCPUs, summing to 81 s.", "r²SCAN+U+rVV10 single point with band energies, 3 runs (24 atoms, 128 k-points, spin-polarised): from 20 s (bands at 10 k-points) to 1.7 min (bands at 81 k-points) on 16 vCPUs, summing to 3.0 min.", "Together these used 93 vCPU-minutes."]}}